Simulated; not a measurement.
{"material": "amorphous SiO₂/largely crystalline HfO₂ with an oxide layer of 75% Tl and 25% La", "family": "dipole layers between amorphous silica and largely crystalline hafnia", "design": {"dopant": "Tl", "codopant": "La", "share": 25}, "added_cations_1e14_per_cm2": {"La": 1.81, "Tl": 5.44}, "method": "Learned potentials made this structure. NEP89 quenched the two films, and PET-MAD relaxed them, and then, with every mass set to 25 u, melted the middle of the stack at 5000 K, held it at 3200 K for 4.5 ps, cooled it to 1400 K in 9 ps and then to 100 K, and relaxed it. r²SCAN at 500 eV (PAW, Γ point, dipole correction) then relaxed it for up to 12 steps, towards 0.12 eV/Å. Atoms tagged 0 stayed where the potentials put them, and those tagged 2 moved as one body. The undoped stacks' and crystalline oxides' values were calculated beforehand in the DFT code, with the same PAW files. A threshold shift is the vacuum step of a blank, which is the same stack with a layer of HfO₂, less this stack's.", "check_against_measurements": "This method missed its check: for six elements, differences between mean shifts were 0.32 V off, where 0.25 was allowed and predicting no change gives 0.44. That supports a large change's direction, and not its size. The other quantities are unchecked. No measured shift was compared for Tl.", "limits": "There is no silicon channel, gate metal or fixed charge, and the layer was put at the interface by hand. The potentials have no explicit long-range electrostatics. PET-MAD's energies favour large dipoles more than r²SCAN's do, so it probably exaggerates differences between layers. The slab's free faces can set its gap. The melt's height is fixed by an assumed volume for each oxide, which the added thickness mostly repeats.", "note": "This is one small glass. Its step scatters from glass to glass by 0.6 to 1.2 V, depending on the layer, so only the mean of many is a prediction. A state's shares are as the DFT code divides it among the atoms, and another division would give other shares.", "zero_of_the_shifts": "The blank only adds HfO₂ to HfO₂, which should shift nothing, yet its vacuum step lies 0.26 ± 0.05 V from that of the stack with no layer, for an unknown cause. So the zero of these shifts is unsure by about that much, and those from the blank were mostly more negative than the measured ones.", "threshold_shift_of_all_cells_V": {"mean": -1.09, "standard_error": 0.087, "cells": 125, "mean_from_the_stack_with_no_layer": -0.82}, "r2SCAN": {"vacuum_step_hafnia_less_silica_eV": -0.379, "slab_gap_eV": 3.437, "highest_filled_state_shares": {"O": 0.62, "Si": 0.01, "Hf": 0.02, "Tl": 0.34, "La": 0.01}, "lowest_empty_state_shares": {"O": 0.34, "Si": 0.01, "Hf": 0.05, "Tl": 0.5, "La": 0.1}, "threshold_shift_V": -0.637, "largest_force_left_eV_per_angstrom": 0.147, "dopants": {"La": {"effective_coordination_number": 5.3, "oxygen_bond_angstrom": 2.41, "share_of_its_oxygens_on_Si": 0.18, "share_of_its_oxygens_on_Hf": 0.82}, "Tl": {"effective_coordination_number": 3.84, "oxygen_bond_angstrom": 2.659, "share_of_its_oxygens_on_Si": 0.67, "share_of_its_oxygens_on_Hf": 0.33}}, "Si_O_Si_bridges": 48, "oxygens_on_one_Si": 2, "O_O_bonds": 0}, "structure_from_the_learned_potentials": {"cell_angstrom": [10.5, 10.5, 29.0], "elements": "O Si O O O Si Si Si Si O O Si O O O O Si O O O O O O Si O Si O O O O O Si O O O O Si O O Si O O Si O Si Si O O O Si Si Si Si O Si Si O Si O O O Si Si O O O O O O O O O O Hf O O O Hf Hf Hf O O O Hf O O O O Hf Hf Hf Hf O Hf Hf O O O O O Hf Hf O O O Hf Hf Hf O O O O O O O Hf O O O O O O O Hf O O Hf Hf Hf O O Hf O O O O Hf O O O O O O Hf Tl O Tl Tl O O Tl O O La Tl Tl O La", "tags": "10011101111111000001100011010111011110101011100001010001110100000111000122221112212121111111212211222121222122221112111221121212211122112211221211111111111111", "positions_angstrom": [[3.538, 1.843, 11.959], [4.524, 10.298, 5.738], [1.972, 4.996, 6.284], [3.372, 0.111, 9.76], [4.079, 6.142, 10.274], [4.362, 3.367, 12.121], [3.104, 3.962, 6.855], [0.098, 7.155, 11.767], [5.873, 9.07, 11.08], [0.809, 8.215, 10.478], [0.308, 4.049, 12.856], [0.671, 9.977, 12.719], [2.137, 10.18, 12.036], [7.413, 3.328, 10.495], [4.598, 0.019, 7.376], [3.506, 0.895, 5.075], [0.924, 6.164, 6.75], [7.426, 4.479, 6.132], [9.435, 8.549, 8.448], [1.92, 4.383, 10.562], [5.698, 7.603, 11.734], [1.912, 10.171, 6.68], [0.801, 6.593, 8.319], [9.848, 1.529, 6.083], [0.198, 8.432, 12.854], [9.426, 4.85, 13.421], [3.828, 8.836, 5.514], [7.428, 9.493, 11.321], [4.62, 3.964, 6.188], [4.4, 3.607, 10.491], [3.016, 4.09, 12.9], [10.416, 7.518, 9.329], [3.237, 8.404, 8.033], [7.915, 1.428, 12.07], [9.503, 6.334, 12.818], [1.481, 6.284, 12.216], [3.479, 0.337, 11.419], [7.57, 10.186, 7.332], [8.13, 3.935, 12.979], [2.565, 8.672, 6.558], [10.031, 0.105, 11.714], [9.697, 3.078, 6.489], [7.282, 2.914, 12.057], [5.249, 5.093, 12.394], [5.48, 6.099, 11.154], [2.15, 1.126, 5.958], [9.974, 0.565, 7.396], [9.91, 5.659, 6.366], [6.497, 2.114, 6.719], [3.4, 4.721, 9.888], [7.138, 0.727, 6.148], [8.502, 0.209, 11.206], [8.919, 4.444, 6.837], [8.658, 4.427, 8.456], [4.135, 9.626, 8.661], [7.289, 4.498, 9.393], [5.432, 9.07, 9.499], [1.665, 4.684, 12.178], [6.092, 4.233, 8.334], [4.841, 10.049, 11.864], [2.488, 2.455, 6.854], [8.942, 10.105, 8.214], [6.124, 3.7, 6.79], [1.508, 7.546, 6.076], [8.492, 1.073, 5.303], [6.782, 5.81, 10.201], [8.699, 0.426, 9.598], [9.655, 6.58, 10.425], [3.309, 4.565, 8.32], [6.03, 0.002, 5.202], [0.724, 1.404, 5.226], [5.786, 2.718, 12.676], [3.697, 2.676, 22.107], [5.447, 3.792, 22.388], [0.2, 5.202, 21.906], [5.441, 5.163, 23.857], [0.196, 7.072, 18.247], [6.985, 10.444, 19.791], [7.243, 5.482, 19.772], [7.2, 1.209, 23.498], [7.198, 10.452, 21.916], [3.454, 6.635, 18.042], [1.946, 10.413, 23.87], [5.42, 2.752, 18.534], [7.195, 7.926, 22.099], [5.382, 9.278, 20.342], [3.825, 9.126, 18.184], [2.036, 9.196, 20.278], [2.037, 7.973, 18.602], [3.789, 0.051, 19.709], [0.159, 5.527, 19.779], [2.001, 2.692, 18.598], [3.686, 5.203, 21.906], [8.944, 2.955, 18.342], [8.951, 3.791, 22.391], [8.944, 5.166, 23.858], [2.065, 1.236, 20.02], [6.881, 9.135, 18.246], [8.953, 10.413, 23.868], [5.448, 10.414, 23.871], [5.445, 9.044, 22.398], [3.656, 5.384, 19.746], [3.694, 10.452, 21.914], [1.943, 6.56, 20.078], [0.2, 2.676, 22.109], [3.691, 6.454, 23.492], [1.948, 3.793, 22.395], [0.429, 0.017, 19.802], [0.199, 10.454, 21.91], [0.194, 7.928, 22.102], [5.451, 2.356, 23.917], [1.94, 7.606, 23.921], [7.191, 4.143, 18.235], [5.463, 6.527, 19.608], [3.77, 1.466, 18.16], [3.699, 1.207, 23.498], [7.448, 1.55, 18.644], [8.936, 4.054, 20.226], [0.222, 4.19, 18.233], [1.95, 2.356, 23.925], [5.445, 7.604, 23.92], [8.902, 6.642, 20.004], [5.704, 2.952, 16.494], [7.192, 6.456, 23.487], [10.36, 1.596, 18.77], [7.19, 5.202, 21.902], [5.358, 7.654, 17.907], [8.946, 9.044, 22.394], [0.2, 1.205, 23.498], [0.916, 9.679, 18.05], [3.655, 3.945, 18.343], [8.792, 8.088, 18.277], [7.202, 2.677, 22.104], [8.941, 7.606, 23.918], [7.451, 6.634, 17.874], [1.911, 4.044, 20.249], [1.943, 9.044, 22.395], [3.693, 7.927, 22.108], [5.407, 1.265, 20.002], [8.909, 2.477, 16.437], [1.944, 5.164, 23.868], [8.949, 2.357, 23.924], [8.989, 9.548, 19.965], [0.194, 6.458, 23.491], [3.607, 1.388, 15.566], [5.46, 4.054, 20.224], [1.265, 4.55, 15.895], [0.857, 1.86, 9.761], [5.498, 6.768, 16.127], [1.591, 2.243, 16.671], [3.957, 6.929, 14.167], [9.174, 9.007, 16.6], [9.228, 5.028, 15.017], [6.973, 4.914, 15.999], [6.979, 0.985, 15.789], [0.184, 7.562, 15.26], [0.65, 0.107, 14.18], [10.405, 0.579, 16.266]]}, "structure_after_r2SCAN": {"cell_angstrom": [10.5, 10.5, 29.0], "elements": "O Si O O O Si Si Si Si O O Si O O O O Si O O O O O O Si O Si O O O O O Si O O O O Si O O Si O O Si O Si Si O O O Si Si Si Si O Si Si O Si O O O Si Si O O O O O O O O O O Hf O O O Hf Hf Hf O O O Hf O O O O Hf Hf Hf Hf O Hf Hf O O O O O Hf Hf O O O Hf Hf Hf O O O O O O O Hf O O O O O O O Hf O O Hf Hf Hf O O Hf O O O O Hf O O O O O O Hf Tl O Tl Tl O O Tl O O La Tl Tl O La", "tags": "10011101111111000001100011010111011110101011100001010001110100000111000122221112212121111111212211222121222122221112111221121212211122112211221211111111111111", "positions_angstrom": [[3.537, 1.775, 11.95], [4.524, 10.298, 5.738], [1.972, 4.996, 6.284], [3.384, 0.106, 9.751], [4.118, 6.055, 10.29], [4.41, 3.266, 12.075], [3.104, 3.962, 6.855], [0.136, 7.051, 11.784], [5.869, 9.006, 11.066], [0.834, 8.158, 10.496], [0.376, 3.833, 12.601], [0.711, 9.814, 12.719], [2.146, 10.079, 11.98], [7.445, 3.312, 10.499], [4.598, 0.019, 7.376], [3.506, 0.895, 5.075], [0.924, 6.164, 6.75], [7.426, 4.479, 6.132], [9.435, 8.549, 8.448], [1.984, 4.261, 10.48], [5.706, 7.548, 11.737], [1.912, 10.171, 6.68], [0.801, 6.593, 8.319], [9.848, 1.529, 6.083], [0.284, 8.263, 12.928], [9.581, 4.605, 13.327], [3.828, 8.836, 5.514], [7.425, 9.418, 11.29], [4.62, 3.964, 6.188], [4.461, 3.499, 10.443], [3.098, 4.047, 12.816], [10.413, 7.511, 9.345], [3.237, 8.404, 8.033], [7.966, 1.352, 12.038], [9.598, 6.12, 12.827], [1.526, 6.161, 12.12], [3.486, 0.267, 11.418], [7.57, 10.186, 7.332], [8.19, 3.769, 13.029], [2.565, 8.672, 6.558], [10.023, -0.088, 11.745], [9.697, 3.078, 6.489], [7.312, 2.826, 12.038], [5.37, 4.976, 12.337], [5.524, 6.048, 11.147], [2.15, 1.126, 5.958], [9.974, 0.565, 7.396], [9.91, 5.659, 6.366], [6.497, 2.114, 6.719], [3.469, 4.636, 9.873], [7.138, 0.727, 6.148], [8.527, 0.104, 11.205], [8.919, 4.444, 6.837], [8.658, 4.427, 8.456], [4.135, 9.626, 8.661], [7.299, 4.48, 9.391], [5.422, 9.029, 9.487], [1.739, 4.575, 12.073], [6.092, 4.233, 8.334], [4.858, 10.0, 11.851], [2.488, 2.455, 6.854], [8.942, 10.105, 8.214], [6.124, 3.7, 6.79], [1.508, 7.546, 6.076], [8.492, 1.073, 5.303], [6.82, 5.808, 10.175], [8.725, 0.398, 9.612], [9.635, 6.579, 10.44], [3.309, 4.565, 8.32], [6.03, 0.002, 5.202], [0.724, 1.404, 5.226], [5.818, 2.6, 12.635], [4.629, 1.529, 22.075], [6.379, 2.646, 22.356], [1.132, 4.056, 21.874], [6.372, 4.017, 23.825], [1.122, 5.873, 18.2], [7.921, 9.353, 19.764], [8.151, 4.366, 19.772], [8.132, 0.063, 23.466], [8.13, 9.306, 21.884], [4.404, 5.548, 18.104], [2.878, 9.266, 23.838], [6.388, 1.613, 18.515], [8.126, 6.78, 22.066], [6.312, 8.132, 20.26], [4.685, 8.065, 18.157], [2.961, 8.08, 20.256], [2.927, 6.82, 18.613], [4.693, -1.044, 19.693], [1.102, 4.35, 19.741], [2.95, 1.617, 18.507], [4.617, 4.057, 21.874], [9.837, 1.872, 18.32], [9.882, 2.644, 22.359], [9.876, 4.019, 23.826], [2.943, 0.135, 19.903], [7.858, 8.077, 18.224], [9.884, 9.267, 23.836], [6.379, 9.267, 23.839], [6.376, 7.897, 22.366], [4.585, 4.252, 19.734], [4.626, 9.305, 21.882], [2.845, 5.427, 20.085], [1.131, 1.53, 22.077], [4.622, 5.308, 23.46], [2.88, 2.647, 22.362], [1.331, -1.108, 19.779], [1.131, 9.307, 21.878], [1.125, 6.781, 22.07], [6.383, 1.21, 23.885], [2.872, 6.46, 23.889], [8.086, 3.056, 18.213], [6.379, 5.409, 19.681], [4.744, 0.35, 18.136], [4.63, 0.06, 23.466], [8.324, 0.467, 18.589], [9.861, 2.915, 20.19], [1.186, 2.972, 18.219], [2.882, 1.209, 23.893], [6.377, 6.457, 23.888], [9.848, 5.495, 19.979], [6.584, 1.844, 16.453], [8.124, 5.31, 23.455], [11.077, 0.352, 18.71], [8.122, 4.056, 21.87], [6.267, 6.675, 18.062], [9.877, 7.898, 22.362], [1.131, 0.058, 23.466], [1.742, 8.478, 18.058], [4.597, 2.839, 18.298], [9.729, 6.942, 18.301], [8.133, 1.53, 22.072], [9.872, 6.459, 23.886], [8.3, 5.562, 17.937], [2.851, 2.913, 20.221], [2.875, 7.898, 22.363], [4.625, 6.78, 22.075], [6.331, 0.138, 20.009], [9.865, 1.552, 16.377], [2.876, 4.018, 23.836], [9.88, 1.21, 23.892], [9.905, 8.391, 19.973], [1.125, 5.311, 23.459], [4.556, 0.071, 15.706], [6.389, 2.911, 20.198], [1.448, 2.794, 15.352], [0.915, 1.772, 9.866], [6.327, 5.93, 16.209], [2.491, 0.903, 16.683], [4.709, 6.519, 14.463], [10.08, 7.766, 16.557], [9.667, 4.55, 14.936], [7.639, 4.033, 16.062], [7.952, 0.197, 15.417], [0.964, 6.404, 15.207], [0.759, 0.022, 14.139], [11.182, -0.599, 16.317]]}, "run_times": ["melt and quench of 2 cells with the learned potential PET-MAD, 64 runs (158 atoms): 2,806 to 4,915 s each on 4 vCPUs (AMD EPYC, Intel Xeon).", "r²SCAN relaxation, 125 runs (158 atoms): 82 to 870 s each on 16 vCPUs (AMD EPYC, Intel Xeon).", "HSE06 single point, 4 runs (158 atoms): 416 to 994 s each on 16 vCPUs (AMD EPYC, Intel Xeon)."]}